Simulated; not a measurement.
{"series": "CH2CHCO*, on the clean faces of conductors", "what_changes": "the face", "about": "These values are gathered from the members' own records, and the series may have further members that aren't given here. A pair of members is compared in the methods that have both. The methods disagree on it if two put it in opposite orders, each by more than any stated margin, and it's otherwise too close to tell if one is within that margin. Signs are counted likewise. A percentage is null where the mean size is within the margin. Agreement between methods doesn't show that they're right.", "quantities": [{"quantity": "the energy of 3 CH4(g) + H2O(g) → CH2CHCO* + 5.5 H2(g), in eV", "methods_and_checks": ["Plane-wave PAW DFT. rev-vdW-DF2 made the structures and vibrations, from starts that learned potentials proposed, and r²SCAN+rVV10, optB88-vdW and RPBE are single points on those structures. optB88-vdW is close kin to rev-vdW-DF2, so their agreement shows little, and RPBE has no dispersion, so it binds large fragments too weakly. A star marks what is adsorbed. Each fragment is alone in its cell on a clean face, where a film that grows is crowded and rough. Energies are electronic, with no zero-point energy unless they say so. Against 9 binding energies of H, O and small molecules on Ru, Rh and Ir, derived from measurements, the mean absolute error was 0.33 eV (29% of the mean size) in rev-vdW-DF2, 0.49 (43%) in r²SCAN+rVV10, 0.33 (29%) in optB88-vdW and 0.29 (25%) in RPBE. In rev-vdW-DF2, all of them were too strong. RPBE's error is mostly that of NH₃ and two alkanes, which it binds too weakly or not at all. In rev-vdW-DF2, 7 differences between them of over 0.2 eV (0.61 on average) were 25% off, and 100% had the right sign. So rev-vdW-DF2 missed our pass mark (0.2 eV and 25%, with differences under 50% off and 85% right in sign). Trends between faces are barely tested. No measured case had a halogen, a precursor or a large ligand, or was on Mo or a compound."], "members": [{"member": "Co(0001)", "rev-vdW-DF2": 3.09, "r²SCAN+rVV10": 3.54, "optB88-vdW": 3.14, "RPBE": 4.72}, {"member": "Ni(111)", "rev-vdW-DF2": 3.26, "r²SCAN+rVV10": 3.58, "optB88-vdW": 3.28, "RPBE": 4.79}, {"member": "Rh(111)", "rev-vdW-DF2": 2.73, "r²SCAN+rVV10": 2.95, "optB88-vdW": 2.72, "RPBE": 4.18}, {"member": "Ru(0001)", "note": "In DFT 1 of its 4 starts didn't stay whole, and the lowest of those became CH2CH* + CO*, so this minimum may be a high and short-lived one, whose energy is no guide to how strongly the face binds it.", "rev-vdW-DF2": 2.42, "r²SCAN+rVV10": 2.61, "optB88-vdW": 2.52, "RPBE": 3.97}], "agreement": {"margin": 0.05, "all methods but RPBE": {"on_each_member's_sign": {"agree": 4, "disagree": 0}, "on_each_pair's_order": {"agree": 5, "disagree": 0, "too_close_to_tell": 1}}, "all methods": {"on_each_member's_sign": {"agree": 4, "disagree": 0}, "on_each_pair's_order": {"agree": 5, "disagree": 0, "too_close_to_tell": 1}}, "r²SCAN+rVV10 against rev-vdW-DF2": {"on_each_member's_sign": {"agree": 4, "disagree": 0}, "on_each_pair's_order": {"agree": 5, "disagree": 0, "too_close_to_tell": 1}, "mean_difference": 0.295, "mean_absolute_difference_as_percent_of_the_mean_size": 10.3, "mean_absolute_difference_in_changes_between_members_as_percent_of_their_mean_size": 30.6}, "optB88-vdW against rev-vdW-DF2": {"on_each_member's_sign": {"agree": 4, "disagree": 0}, "on_each_pair's_order": {"agree": 6, "disagree": 0}, "mean_difference": 0.04, "mean_absolute_difference_as_percent_of_the_mean_size": 1.6, "mean_absolute_difference_in_changes_between_members_as_percent_of_their_mean_size": 12.5}, "RPBE against rev-vdW-DF2": {"on_each_member's_sign": {"agree": 4, "disagree": 0}, "on_each_pair's_order": {"agree": 6, "disagree": 0}, "mean_difference": 1.54, "mean_absolute_difference_as_percent_of_the_mean_size": 53.6, "mean_absolute_difference_in_changes_between_members_as_percent_of_their_mean_size": 19.4}}}]}